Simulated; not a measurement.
{"formula": "SrCaAs2", "space_group": "P-62m", "property": "Pockels effect", "method": {"name": "r²SCAN perturbation theory for χ⁽²⁾, the Raman tensors and the Born charges, and r²SCAN+rVV10 finite displacements for the vibrations at Γ, in a clamped cell at 0 K and at low optical frequency", "program": "The DFT code, with our own scripts for combining those by Veithen, Gonze and Ghosez's formula", "known_error": "In our tests on three crystals whose gaps in r²SCAN are under 1.5 eV, CdSe's r was 0.9 times the measured one, GaAs's 1.4 times, and CuCl's had the wrong sign."}, "notes": ["r is in Voigt's notation, with x along a and z along c. Symmetry gives the entries that aren't listed, and all change sign in the inverted crystal.", "Each largest value is over all polarisations of the light and directions of the field. The field's sense, which isn't given, is the one that makes r positive, and its parts' signs follow that.", "A field E changes the refractive index n by −n³rE/2."], "caution": "The crystal's structure or ground state is in some doubt; see the notes after the results.", "values": {"largest_r_pm_per_V": 0.22, "largest_n3r_pm_per_V": 3.47, "largest_n3r_over_the_permittivity_along_the_field_pm_per_V": 0.36, "of_the_largest_r": {"light_polarised": "along a", "field": "along a", "electrons_part_pm_per_V": 0.41, "ions_part_pm_per_V": -0.18, "clamped_permittivity_along_the_field": 9.61, "vibrations_that_give_most": [{"frequency_cm-1": 200, "part_pm_per_V": -0.22, "kinetic_energy": "76% on Ca and 23% on As"}, {"frequency_cm-1": 189, "part_pm_per_V": 0.11, "kinetic_energy": "72% on Ca and 26% on As"}, {"frequency_cm-1": 140, "part_pm_per_V": -0.1, "kinetic_energy": "63% on Sr, 21% on As and 16% on Ca"}]}, "r_pm_per_V": {"r11": -0.23}, "electrons_parts_pm_per_V": {"r11": -0.41}, "ions_parts_pm_per_V": {"r11": 0.18}, "refractive_indices_for_light_polarised": {"across c": 2.489, "along c": 3.281}}, "structure": {"cell": {"a": 8.027, "c": 6.083}, "sites": [["Sr", "3f", 0.3544, 0, 0], ["Ca", "3g", 0.6856, 0, 0.5], ["As", "2e", 0, 0, 0.2118], ["As", "4h", "1/3", "2/3", 0.2946]], "relaxed_in": "r²SCAN+rVV10", "starting_structure": "a calculated one, made by putting other elements into a structure from the Materials Project or the Crystallography Open Database and relaxing it with the learned potential PET-OMat"}, "ground_state": {"method": "r²SCAN+rVV10", "program": "dft", "energy_above_hull_meV_per_atom": 9, "magnetic_order": "none"}, "notes_on_the_results": {"notes": ["The electrons' response keeps r²SCAN's own gap, which is about 0.4 eV on its k-mesh, though a mesh can miss the band edges. The cell is clamped, as above its acoustic resonances, so the part that a piezoelectric strain adds is left out.", "The product n³r is largest for about the same light and field as r.", "The ratio of n³r to the clamped permittivity along the field is largest for about the same light and field as r.", "The remaining notes are on the crystal's structure and ground state.", "The crystal lies 9 meV per atom above another structure of this formula, one from our own calculations in space group P6_3/mmc.", "In r²SCAN+rVV10, a gap as narrow as this crystal's is often half the real one, or less."]}, "run_times": {"this_property": ["r²SCAN DFPT Raman tensors and χ⁽²⁾ with their ground state (12 atoms, 36 k-points, 891-point k-mesh for the density and further k-points of its own for the field's response): 20 min on 16 vCPUs (Intel Xeon).", "r²SCAN+rVV10 finite-difference Γ-point phonons with their ground state (12 atoms, 80 k-points): 62 s on 16 vCPUs (AMD EPYC).", "r²SCAN DFPT permittivity and Born charges with their ground state (12 atoms, 80 k-points, 288-point k-mesh for the density and further k-points of its own for the field's response): 2.0 min on 16 vCPUs (AMD EPYC).", "Together these used 6.1 vCPU-hours."]}}